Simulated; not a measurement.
{"series": "A molecule parts over two of the surface's atoms (the etchant: HF; the proton's relay: HF; the cation's halogens: F₅; the atoms to which its halves are drawn: a cation and O)", "what_changes": "the surface and its site", "about": "These values are gathered from the members' own records, and the series may have further members that aren't given here. A pair of members is compared in the methods that have both. The methods disagree on it if two put it in opposite orders, each by more than any stated margin, and it's otherwise too close to tell if one is within that margin. Signs are counted likewise. A percentage is null where the mean size is within the margin. Agreement between methods doesn't show that they're right.", "quantities": [{"quantity": "the adsorption energy, in eV", "methods_and_checks": ["Plane-wave PAW DFT on slabs in the DFT code, with no zero-point terms. A learned potential proposed the structures, r²SCAN+rVV10 converged them, and any other method is a single point on those. This sort of step hasn't been checked against measurements. Where 17 saddles from the same search were set against experiments, mostly for small molecules on silicon and metals, r²SCAN+rVV10's energy from the gas was off by 0.38 eV on average (70% of their mean size), and too low in 16. RPBE has no dispersion term, so can put a state that dispersion binds, as it does a large adsorbed molecule, far too high. The methods' agreement is therefore also counted without it."], "members": [{"member": "amorphous HfO₂ with 6.7 F per nm²; site 1, Hf and O", "note": "Its own record lists a doubt.", "r²SCAN+rVV10": -1.83, "HSE06-D3(BJ)": -1.55, "rev-vdW-DF2": -1.48, "RPBE": -0.61, "ωB97M-V": -1.61}, {"member": "fluorinated monoclinic HfO₂(-111), with 18.3 F per nm²; site 1, Hf and O", "note": "Its own record lists a doubt.", "r²SCAN+rVV10": -1.64, "HSE06-D3(BJ)": -1.39, "rev-vdW-DF2": -1.22, "RPBE": -0.05, "ωB97M-V": -1.48}], "agreement": {"margin": 0.03, "all methods but RPBE": {"on_each_member's_sign": {"agree": 2, "disagree": 0}, "on_each_pair's_order": {"agree": 1, "disagree": 0}}, "all methods": {"on_each_member's_sign": {"agree": 2, "disagree": 0}, "on_each_pair's_order": {"agree": 1, "disagree": 0}}, "HSE06-D3(BJ) against r²SCAN+rVV10": {"on_each_member's_sign": {"agree": 2, "disagree": 0}, "on_each_pair's_order": {"agree": 1, "disagree": 0}, "mean_difference": 0.265, "mean_absolute_difference_as_percent_of_the_mean_size": 15.3, "mean_absolute_difference_in_changes_between_members_as_percent_of_their_mean_size": 15.8}, "rev-vdW-DF2 against r²SCAN+rVV10": {"on_each_member's_sign": {"agree": 2, "disagree": 0}, "on_each_pair's_order": {"agree": 1, "disagree": 0}, "mean_difference": 0.385, "mean_absolute_difference_as_percent_of_the_mean_size": 22.2, "mean_absolute_difference_in_changes_between_members_as_percent_of_their_mean_size": 36.8}, "ωB97M-V against r²SCAN+rVV10": {"on_each_member's_sign": {"agree": 2, "disagree": 0}, "on_each_pair's_order": {"agree": 1, "disagree": 0}, "mean_difference": 0.19, "mean_absolute_difference_as_percent_of_the_mean_size": 11.0, "mean_absolute_difference_in_changes_between_members_as_percent_of_their_mean_size": 31.6}, "RPBE against r²SCAN+rVV10": {"on_each_member's_sign": {"agree": 2, "disagree": 0}, "on_each_pair's_order": {"agree": 1, "disagree": 0}, "mean_difference": 1.41, "mean_absolute_difference_as_percent_of_the_mean_size": 81.0, "mean_absolute_difference_in_changes_between_members_as_percent_of_their_mean_size": 194.7}}}]}